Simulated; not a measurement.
{"material": "amorphous Hf₀.₅Sc₀.₅O₁.₅N₀.₁₇ on 4H-SiC", "family": "amorphous insulators on GaN and silicon carbide", "design": {"channel": "4H-SiC", "host": "Sc", "guest": "Hf", "share": 0.5, "nitrogen": 0.1}, "what": "one periodic stack of amorphous Hf₀.₅Sc₀.₅O₁.₅N₀.₁₇ and 4H-SiC(0001), with two interfaces", "formula": "Hf18Sc18C120H24N8O63Si120", "method": "Quenched from the melt with the learned potential PET-MAD, and partly relaxed in r²SCAN with the channel's inner planes held. The barriers use this stack's line-up, HSE06 edges for the channel, and dielectric-dependent PBE0 edges for the vibrating glass. The channel is two mirrored halves, whose backs are capped with hydrogen and face each other across a gap.", "check_against_measurements": {"summary": "Barriers for holes were compared with 18 photoemission values from three groups, mostly of simple oxides on GaN. A change of insulator within one group's values was 0.63 eV off, against 1.03 eV for predicting no change, but among the metal oxides alone it was hardly better than predicting no change. Barriers for electrons failed the same check (1.6 eV off, no better than no change), and oxynitrides, the interface's own dipole and the other properties are unchecked.", "properties": {"barrier for holes": {"bar": "missed, with an error in a change of 0.63 eV, where 0.5 was allowed and predicting no change gives 1.03", "least_change_taken_as_resolved": "0.65 eV"}}, "failed": {"barrier for electrons": "an error in a change of 1.63 eV, against a bar of 0.50 and 1.60 for predicting no change"}}, "known_limit": "Against 12 measured cases on GaN and SiC, ten of this method's conduction edges were within about 0.8 eV, as often high as low. MgO's was about 3 eV too low, and that of an oxide of Al and Ti 1.5 eV too high. So a change in the barrier for electrons between insulators was no better than predicting none.", "caveats": ["By our own rule, a cell is partly crystallised if its cations' strongest Bragg peak is over half a perfect crystal's. Glassy ones have 0.15 to 0.4 of it, and some lie between.", "The hybrid's gaps of these glasses can miss those of real films by about 2 eV either way. Silica's is 9.9 eV against a measured 8.9 (Afanas'ev and Stesmans, 2000), and MgO's barriers on GaN are 2.3 eV for holes and 0.1 for electrons, against a measured 1.2 and 2.8 (Supardan and colleagues, 2019)."], "against_photoemission": "This very pair wasn't compared. In the check's Al₂Hf₂O₇ on 4H-SiC, the insulator's conduction edge over the channel's valence edge is 0.24 eV below one group's measured value, and the barrier for holes is 1.01 eV above one group's measured value. In the check's HfO₂ on 4H-SiC, the insulator's conduction edge over the channel's valence edge is 0.23 eV above one group's measured value, and the barrier for holes is 0.57 eV above one group's measured value. Nitrogen moves the valence edge, and this design may miss by another amount.", "quench_ps": 13.8, "partly_crystallised": false, "strongest_bragg_peak_of_the_cations": 0.38, "barriers_ev": {"electrons": 0.392, "holes": 1.524}, "r2scan_gap_at_one_k_point_ev": 2.458, "largest_force_left_ev_angstrom": 0.335, "structure_from_learned_potential": {"lattice_angstrom": [[9.228, 5.328, 0.0], [-9.228, 5.328, 0.0], [0.0, 0.0, 43.855]], "sites_fractional": [["Si", 0.9962, 0.5018, 0.6255], ["Si", 0.1601, 0.8326, 0.6268], ["Si", 0.9932, 0.9989, 0.6267], ["Si", 0.1629, 0.3353, 0.6238], ["Si", 0.3281, 0.6668, 0.6235], ["Si", 0.3265, 0.1675, 0.6248], ["Si", 0.4973, 0.4975, 0.6261], ["Si", 0.6572, 0.8281, 0.6262], ["Si", 0.494, 0.9987, 0.6261], ["Si", 0.6653, 0.3311, 0.6243], ["Si", 0.8283, 0.6658, 0.6249], ["Si", 0.8279, 0.1612, 0.6257], ["C", 0.1616, 0.6678, 0.6107], ["C", 0.3272, 0.9995, 0.6118], ["C", 0.161, 0.1667, 0.6108], ["C", 0.3318, 0.5003, 0.6108], ["C", 0.4948, 0.8335, 0.6104], ["C", 0.4969, 0.331, 0.6111], ["C", 0.6615, 0.6642, 0.6111], ["C", 0.8271, 0.9958, 0.6111], ["C", 0.6628, 0.1636, 0.611], ["C", 0.8301, 0.4992, 0.6106], ["C", 0.9964, 0.8338, 0.6115], ["C", 0.9944, 0.3328, 0.6115], ["Si", 0.1656, 0.6673, 0.5676], ["Si", 0.3321, 0.9996, 0.568], ["Si", 0.1654, 0.1663, 0.5676], ["Si", 0.3336, 0.5002, 0.5675], ["Si", 0.4996, 0.8339, 0.5676], ["Si", 0.4995, 0.3329, 0.5676], ["Si", 0.6657, 0.6663, 0.5679], ["Si", 0.8322, 0.999, 0.568], ["Si", 0.6659, 0.1657, 0.5677], ["Si", 0.8329, 0.4999, 0.5675], ["Si", 0.9996, 0.8337, 0.5681], ["Si", 0.9986, 0.333, 0.5678], ["C", 0.1667, 0.5, 0.5532], ["C", 0.3333, 0.8333, 0.5532], ["C", 0.1667, 1.0, 0.5532], ["C", 0.3333, 0.3333, 0.5532], ["C", 0.5, 0.6667, 0.5532], ["C", 0.5, 0.1667, 0.5532], ["C", 0.6667, 0.5, 0.5532], ["C", 0.8333, 0.8333, 0.5532], ["C", 0.6667, 1.0, 0.5532], ["C", 0.8333, 0.3333, 0.5532], ["C", 0.0, 0.6667, 0.5532], ["C", 0.0, 0.1667, 0.5532], ["Si", 0.1667, 0.5, 0.5101], ["Si", 0.3333, 0.8333, 0.5101], ["Si", 0.1667, 1.0, 0.5101], ["Si", 0.3333, 0.3333, 0.5101], ["Si", 0.5, 0.6667, 0.5101], ["Si", 0.5, 0.1667, 0.5101], ["Si", 0.6667, 0.5, 0.5101], ["Si", 0.8333, 0.8333, 0.5101], ["Si", 0.6667, 1.0, 0.5101], ["Si", 0.8333, 0.3333, 0.5101], ["Si", 0.0, 0.6667, 0.5101], ["Si", 0.0, 0.1667, 0.5101], ["C", 0.1667, 0.6667, 0.4957], ["C", 0.3333, 0.0, 0.4957], ["C", 0.1667, 0.1667, 0.4957], ["C", 0.3333, 0.5, 0.4957], ["C", 0.5, 0.8333, 0.4957], ["C", 0.5, 0.3333, 0.4957], ["C", 0.6667, 0.6667, 0.4957], ["C", 0.8333, 0.0, 0.4957], ["C", 0.6667, 0.1667, 0.4957], ["C", 0.8333, 0.5, 0.4957], ["C", 0.0, 0.8333, 0.4957], ["C", 0.0, 0.3333, 0.4957], ["Si", 0.1667, 0.6667, 0.4526], ["Si", 0.3333, 0.0, 0.4526], ["Si", 0.1667, 0.1667, 0.4526], ["Si", 0.3333, 0.5, 0.4526], ["Si", 0.5, 0.8333, 0.4526], ["Si", 0.5, 0.3333, 0.4526], ["Si", 0.6667, 0.6667, 0.4526], ["Si", 0.8333, 0.0, 0.4526], ["Si", 0.6667, 0.1667, 0.4526], ["Si", 0.8333, 0.5, 0.4526], ["Si", 0.0, 0.8333, 0.4526], ["Si", 0.0, 0.3333, 0.4526], ["C", 1.0, 0.5, 0.4384], ["C", 0.1667, 0.8333, 0.4384], ["C", 0.0, 0.0, 0.4384], ["C", 0.1667, 0.3333, 0.4384], ["C", 0.3333, 0.6667, 0.4384], ["C", 0.3333, 0.1667, 0.4384], ["C", 0.5, 0.5, 0.4384], ["C", 0.6667, 0.8333, 0.4384], ["C", 0.5, 1.0, 0.4384], ["C", 0.6667, 0.3333, 0.4384], ["C", 0.8333, 0.6667, 0.4384], ["C", 0.8333, 0.1667, 0.4384], ["Si", 1.0, 0.5, 0.3952], ["Si", 0.1667, 0.8333, 0.3952], ["Si", 0.0, 0.0, 0.3952], ["Si", 0.1667, 0.3333, 0.3952], ["Si", 0.3333, 0.6667, 0.3952], ["Si", 0.3333, 0.1667, 0.3952], ["Si", 0.5, 0.5, 0.3952], ["Si", 0.6667, 0.8333, 0.3952], ["Si", 0.5, 1.0, 0.3952], ["Si", 0.6667, 0.3333, 0.3952], ["Si", 0.8333, 0.6667, 0.3952], ["Si", 0.8333, 0.1667, 0.3952], ["C", 0.1667, 0.6667, 0.3808], ["C", 0.3333, 0.0, 0.3808], ["C", 0.1667, 0.1667, 0.3808], ["C", 0.3333, 0.5, 0.3808], ["C", 0.5, 0.8333, 0.3808], ["C", 0.5, 0.3333, 0.3808], ["C", 0.6667, 0.6667, 0.3808], ["C", 0.8333, 0.0, 0.3808], ["C", 0.6667, 0.1667, 0.3808], ["C", 0.8333, 0.5, 0.3808], ["C", 0.0, 0.8333, 0.3808], ["C", 0.0, 0.3333, 0.3808], ["H", 0.1667, 0.6667, 0.3564], ["H", 0.3333, 0.0, 0.3564], ["H", 0.1667, 0.1667, 0.3564], ["H", 0.3333, 0.5, 0.3564], ["H", 0.5, 0.8333, 0.3564], ["H", 0.5, 0.3333, 0.3564], ["H", 0.6667, 0.6667, 0.3564], ["H", 0.8333, 0.0, 0.3564], ["H", 0.6667, 0.1667, 0.3564], ["H", 0.8333, 0.5, 0.3564], ["H", 0.0, 0.8333, 0.3564], ["H", 0.0, 0.3333, 0.3564], ["Si", 0.0005, 0.5003, 0.9984], ["Si", 0.167, 0.836, 0.0002], ["Si", 0.0037, 0.0023, 0.0012], ["Si", 0.1678, 0.3348, 0.0011], ["Si", 0.3403, 0.6737, 0.9993], ["Si", 0.3373, 0.1728, 0.0005], ["Si", 0.5051, 0.5079, 0.0003], ["Si", 0.6737, 0.8371, 0.0001], ["Si", 0.5003, 0.0026, 0.9999], ["Si", 0.671, 0.3356, 0.9993], ["Si", 0.8355, 0.6659, 0.0014], ["Si", 0.8368, 0.1702, 0.9996], ["C", 0.1697, 0.6684, 0.013], ["C", 0.3345, 0.0037, 0.0144], ["C", 0.1693, 0.1689, 0.0148], ["C", 0.3355, 0.5038, 0.0138], ["C", 0.5057, 0.8378, 0.014], ["C", 0.5051, 0.3392, 0.0139], ["C", 0.6702, 0.6701, 0.0149], ["C", 0.8373, 0.0041, 0.0142], ["C", 0.6688, 0.168, 0.0137], ["C", 0.8357, 0.5002, 0.0145], ["C", 0.0014, 0.8351, 0.0149], ["C", 0.0019, 0.3353, 0.0144], ["Si", 0.167, 0.6666, 0.0568], ["Si", 0.3335, 0.0007, 0.0574], ["Si", 0.167, 0.1668, 0.0578], ["Si", 0.3335, 0.5009, 0.0573], ["Si", 0.5009, 0.8341, 0.0573], ["Si", 0.5013, 0.3345, 0.0572], ["Si", 0.667, 0.667, 0.0577], ["Si", 0.8337, 0.0008, 0.0575], ["Si", 0.6671, 0.1669, 0.0571], ["Si", 0.8336, 0.4996, 0.0574], ["Si", 0.0004, 0.8336, 0.0577], ["Si", 0.0001, 0.3338, 0.0574], ["C", 0.1667, 0.5, 0.0716], ["C", 0.3333, 0.8333, 0.0716], ["C", 0.1667, 1.0, 0.0716], ["C", 0.3333, 0.3333, 0.0716], ["C", 0.5, 0.6667, 0.0716], ["C", 0.5, 0.1667, 0.0716], ["C", 0.6667, 0.5, 0.0716], ["C", 0.8333, 0.8333, 0.0716], ["C", 0.6667, 1.0, 0.0716], ["C", 0.8333, 0.3333, 0.0716], ["C", 0.0, 0.6667, 0.0716], ["C", 0.0, 0.1667, 0.0716], ["Si", 0.1667, 0.5, 0.1148], ["Si", 0.3333, 0.8333, 0.1148], ["Si", 0.1667, 1.0, 0.1148], ["Si", 0.3333, 0.3333, 0.1148], ["Si", 0.5, 0.6667, 0.1148], ["Si", 0.5, 0.1667, 0.1148], ["Si", 0.6667, 0.5, 0.1148], ["Si", 0.8333, 0.8333, 0.1148], ["Si", 0.6667, 1.0, 0.1148], ["Si", 0.8333, 0.3333, 0.1148], ["Si", 0.0, 0.6667, 0.1148], ["Si", 0.0, 0.1667, 0.1148], ["C", 0.1667, 0.6667, 0.1292], ["C", 0.3333, 0.0, 0.1292], ["C", 0.1667, 0.1667, 0.1292], ["C", 0.3333, 0.5, 0.1292], ["C", 0.5, 0.8333, 0.1292], ["C", 0.5, 0.3333, 0.1292], ["C", 0.6667, 0.6667, 0.1292], ["C", 0.8333, 0.0, 0.1292], ["C", 0.6667, 0.1667, 0.1292], ["C", 0.8333, 0.5, 0.1292], ["C", 0.0, 0.8333, 0.1292], ["C", 0.0, 0.3333, 0.1292], ["Si", 0.1667, 0.6667, 0.1723], ["Si", 0.3333, 0.0, 0.1723], ["Si", 0.1667, 0.1667, 0.1723], ["Si", 0.3333, 0.5, 0.1723], ["Si", 0.5, 0.8333, 0.1723], ["Si", 0.5, 0.3333, 0.1723], ["Si", 0.6667, 0.6667, 0.1723], ["Si", 0.8333, 0.0, 0.1723], ["Si", 0.6667, 0.1667, 0.1723], ["Si", 0.8333, 0.5, 0.1723], ["Si", 0.0, 0.8333, 0.1723], ["Si", 0.0, 0.3333, 0.1723], ["C", 1.0, 0.5, 0.1865], ["C", 0.1667, 0.8333, 0.1865], ["C", 0.0, 0.0, 0.1865], ["C", 0.1667, 0.3333, 0.1865], ["C", 0.3333, 0.6667, 0.1865], ["C", 0.3333, 0.1667, 0.1865], ["C", 0.5, 0.5, 0.1865], ["C", 0.6667, 0.8333, 0.1865], ["C", 0.5, 1.0, 0.1865], ["C", 0.6667, 0.3333, 0.1865], ["C", 0.8333, 0.6667, 0.1865], ["C", 0.8333, 0.1667, 0.1865], ["Si", 1.0, 0.5, 0.2297], ["Si", 0.1667, 0.8333, 0.2297], ["Si", 0.0, 0.0, 0.2297], ["Si", 0.1667, 0.3333, 0.2297], ["Si", 0.3333, 0.6667, 0.2297], ["Si", 0.3333, 0.1667, 0.2297], ["Si", 0.5, 0.5, 0.2297], ["Si", 0.6667, 0.8333, 0.2297], ["Si", 0.5, 1.0, 0.2297], ["Si", 0.6667, 0.3333, 0.2297], ["Si", 0.8333, 0.6667, 0.2297], ["Si", 0.8333, 0.1667, 0.2297], ["C", 0.1667, 0.6667, 0.244], ["C", 0.3333, 0.0, 0.244], ["C", 0.1667, 0.1667, 0.244], ["C", 0.3333, 0.5, 0.244], ["C", 0.5, 0.8333, 0.244], ["C", 0.5, 0.3333, 0.244], ["C", 0.6667, 0.6667, 0.244], ["C", 0.8333, 0.0, 0.244], ["C", 0.6667, 0.1667, 0.244], ["C", 0.8333, 0.5, 0.244], ["C", 0.0, 0.8333, 0.244], ["C", 0.0, 0.3333, 0.244], ["H", 0.1667, 0.6667, 0.2684], ["H", 0.3333, 0.0, 0.2684], ["H", 0.1667, 0.1667, 0.2684], ["H", 0.3333, 0.5, 0.2684], ["H", 0.5, 0.8333, 0.2684], ["H", 0.5, 0.3333, 0.2684], ["H", 0.6667, 0.6667, 0.2684], ["H", 0.8333, 0.0, 0.2684], ["H", 0.6667, 0.1667, 0.2684], ["H", 0.8333, 0.5, 0.2684], ["H", 0.0, 0.8333, 0.2684], ["H", 0.0, 0.3333, 0.2684], ["N", 0.3568, 0.0008, 0.9053], ["Hf", 0.58, 0.403, 0.6942], ["N", 0.1847, 0.0303, 0.7829], ["Sc", 0.0055, 0.168, 0.9351], ["O", 0.4981, 0.4801, 0.6632], ["O", 0.0068, 0.2741, 0.8354], ["O", 0.847, 0.4576, 0.8309], ["Hf", 0.3208, 0.9789, 0.8043], ["N", 0.4846, 0.9977, 0.6656], ["O", 0.706, 0.722, 0.9068], ["N", 0.6445, 0.98, 0.7169], ["O", 0.8348, 0.9684, 0.842], ["O", 0.9709, 0.095, 0.7232], ["O", 0.5011, 0.5242, 0.9626], ["Hf", 0.4759, 0.8165, 0.6909], ["N", 0.4997, 0.1357, 0.7824], ["O", 0.7926, 0.8014, 0.7252], ["O", 0.8491, 0.1779, 0.9615], ["Sc", 0.1863, 0.4978, 0.8857], ["O", 0.0509, 0.8018, 0.7287], ["O", 0.1676, 0.3211, 0.9634], ["O", 0.1441, 0.589, 0.8495], ["O", 0.3635, 0.5352, 0.9119], ["Hf", 0.842, 0.8087, 0.8676], ["O", 0.9845, 0.7887, 0.9005], ["O", 0.1572, 0.1164, 0.8484], ["Hf", 0.8883, 0.8221, 0.9349], ["O", 0.6728, 0.3234, 0.9619], ["O", 0.1686, 0.3551, 0.7218], ["Sc", 0.4988, 0.175, 0.9337], ["O", 0.8322, 0.6602, 0.6619], ["O", 0.2252, 0.1012, 0.721], ["O", 0.4878, 0.4402, 0.7324], ["O", 0.1846, 0.2406, 0.9041], ["O", 0.3384, 0.922, 0.8478], ["O", 0.1887, 0.6728, 0.9052], ["Sc", 0.1541, 0.1827, 0.805], ["Sc", 0.4858, 0.4741, 0.8173], ["Hf", 0.9813, 0.2709, 0.7488], ["O", 0.3638, 0.641, 0.7205], ["O", 0.6571, 0.1832, 0.9063], ["Sc", 0.8412, 0.3325, 0.9335], ["O", 0.366, 0.6989, 0.9616], ["Hf", 0.309, 0.8359, 0.9345], ["O", 0.5014, 0.3022, 0.8374], ["O", 0.8433, 0.2856, 0.7229], ["O", 0.8446, 0.288, 0.788], ["Hf", 0.8115, 0.1168, 0.8142], ["Sc", 0.005, 0.9438, 0.7507], ["O", 0.0725, 0.574, 0.7189], ["Sc", 0.8713, 0.64, 0.8097], ["Hf", 0.6831, 0.169, 0.694], ["O", 0.7673, 0.532, 0.7162], ["Hf", 0.9665, 0.6562, 0.6933], ["O", 0.9114, 0.9974, 0.9031], ["O", 0.8419, 0.7789, 0.7813], ["O", 0.3396, 0.8348, 0.7805], ["O", 0.0065, 0.5181, 0.6632], ["Sc", 0.1772, 0.5109, 0.6907], ["O", 0.0006, 0.0022, 0.9631], ["N", 0.9901, 0.0087, 0.6659], ["Hf", 0.0325, 0.4711, 0.813], ["O", 0.9918, 0.3168, 0.9042], ["Sc", 0.5242, 0.9779, 0.7558], ["O", 0.4813, 0.0007, 0.9627], ["Sc", 0.3457, 0.2616, 0.8695], ["O", 0.5083, 0.853, 0.905], ["N", 0.637, 0.8162, 0.6648], ["O", 0.1549, 0.8331, 0.6655], ["O", 0.6722, 0.3277, 0.6623], ["O", 0.8198, 0.1519, 0.6633], ["Hf", 0.5345, 0.7111, 0.93], ["O", 0.348, 0.1963, 0.9632], ["O", 0.3358, 0.4252, 0.8499], ["O", 0.1647, 0.8373, 0.9631], ["O", 0.6717, 0.477, 0.7888], ["O", 0.3376, 0.337, 0.7845], ["Sc", 0.3897, 0.214, 0.7532], ["O", 0.4699, 0.3219, 0.9085], ["Hf", 0.3454, 0.36, 0.9353], ["Sc", 0.6916, 0.6142, 0.7493], ["O", 0.3182, 0.664, 0.6611], ["O", 0.0374, 0.6374, 0.7887], ["O", 0.1398, 0.4412, 0.7764], ["O", 0.6599, 0.1344, 0.8399], ["O", 0.1648, 0.3446, 0.6618], ["Sc", 0.6878, 0.7974, 0.8023], ["O", 0.3478, 0.8834, 0.7222], ["O", 0.5265, 0.6301, 0.7813], ["O", 0.9849, 0.778, 0.8436], ["O", 0.6553, 0.9566, 0.7889], ["N", 0.5128, 0.1972, 0.7139], ["Sc", 0.0166, 0.155, 0.8704], ["O", 0.6857, 0.6678, 0.838], ["O", 0.9642, 0.1162, 0.7817], ["O", 0.6877, 0.8325, 0.9625], ["Hf", 0.8023, 0.9383, 0.6939], ["Sc", 0.3405, 0.4971, 0.7524], ["Hf", 0.5216, 0.0169, 0.8789], ["O", 0.9834, 0.4823, 0.9619], ["Hf", 0.3298, 0.0167, 0.6922], ["O", 0.8379, 0.668, 0.9644], ["Sc", 0.1703, 0.7263, 0.75], ["Hf", 0.1378, 0.1791, 0.6902], ["O", 0.3121, 0.1695, 0.6632], ["Sc", 0.1469, 0.7769, 0.8704], ["Hf", 0.6544, 0.2987, 0.811]]}, "structure_after_r2scan": {"lattice_angstrom": [[9.228, 5.328, 0.0], [-9.228, 5.328, 0.0], [0.0, 0.0, 43.855]], "sites_fractional": [["Si", 0.9989, 0.4964, 0.625], ["Si", 0.1623, 0.8275, 0.6263], ["Si", 0.9948, 0.994, 0.6264], ["Si", 0.1648, 0.3289, 0.6239], ["Si", 0.3296, 0.6607, 0.6234], ["Si", 0.3292, 0.162, 0.6246], ["Si", 0.4999, 0.4926, 0.6257], ["Si", 0.6609, 0.8234, 0.6257], ["Si", 0.4977, 0.9928, 0.6259], ["Si", 0.6682, 0.3256, 0.6237], ["Si", 0.8317, 0.6615, 0.6249], ["Si", 0.8304, 0.1582, 0.6249], ["C", 0.164, 0.6634, 0.6106], ["C", 0.3301, 0.9949, 0.6118], ["C", 0.1635, 0.1618, 0.6107], ["C", 0.3332, 0.4951, 0.6107], ["C", 0.4966, 0.8276, 0.6104], ["C", 0.4989, 0.3263, 0.6109], ["C", 0.6646, 0.6598, 0.6109], ["C", 0.8294, 0.9926, 0.6108], ["C", 0.6645, 0.159, 0.6103], ["C", 0.8325, 0.4953, 0.6105], ["C", 0.9984, 0.8296, 0.6113], ["C", 0.9976, 0.329, 0.6111], ["Si", 0.1659, 0.6666, 0.5675], ["Si", 0.3325, 0.9989, 0.568], ["Si", 0.1657, 0.1655, 0.5676], ["Si", 0.3338, 0.4993, 0.5675], ["Si", 0.4997, 0.8328, 0.5676], ["Si", 0.4998, 0.3321, 0.5676], ["Si", 0.6663, 0.6656, 0.5678], ["Si", 0.8325, 0.9983, 0.5679], ["Si", 0.666, 0.1648, 0.5675], ["Si", 0.8334, 0.4994, 0.5675], ["Si", 0.9998, 0.833, 0.568], ["Si", 0.9993, 0.3326, 0.5677], ["C", 0.1667, 0.5, 0.5532], ["C", 0.3333, 0.8333, 0.5532], ["C", 0.1667, 1.0, 0.5532], ["C", 0.3333, 0.3333, 0.5532], ["C", 0.5, 0.6667, 0.5532], ["C", 0.5, 0.1667, 0.5532], ["C", 0.6667, 0.5, 0.5532], ["C", 0.8333, 0.8333, 0.5532], ["C", 0.6667, 1.0, 0.5532], ["C", 0.8333, 0.3333, 0.5532], ["C", 0.0, 0.6667, 0.5532], ["C", 0.0, 0.1667, 0.5532], ["Si", 0.1667, 0.5, 0.5101], ["Si", 0.3333, 0.8333, 0.5101], ["Si", 0.1667, 1.0, 0.5101], ["Si", 0.3333, 0.3333, 0.5101], ["Si", 0.5, 0.6667, 0.5101], ["Si", 0.5, 0.1667, 0.5101], ["Si", 0.6667, 0.5, 0.5101], ["Si", 0.8333, 0.8333, 0.5101], ["Si", 0.6667, 1.0, 0.5101], ["Si", 0.8333, 0.3333, 0.5101], ["Si", 0.0, 0.6667, 0.5101], ["Si", 0.0, 0.1667, 0.5101], ["C", 0.1667, 0.6667, 0.4957], ["C", 0.3333, 0.0, 0.4957], ["C", 0.1667, 0.1667, 0.4957], ["C", 0.3333, 0.5, 0.4957], ["C", 0.5, 0.8333, 0.4957], ["C", 0.5, 0.3333, 0.4957], ["C", 0.6667, 0.6667, 0.4957], ["C", 0.8333, 0.0, 0.4957], ["C", 0.6667, 0.1667, 0.4957], ["C", 0.8333, 0.5, 0.4957], ["C", 0.0, 0.8333, 0.4957], ["C", 0.0, 0.3333, 0.4957], ["Si", 0.1667, 0.6667, 0.4526], ["Si", 0.3333, 0.0, 0.4526], ["Si", 0.1667, 0.1667, 0.4526], ["Si", 0.3333, 0.5, 0.4526], ["Si", 0.5, 0.8333, 0.4526], ["Si", 0.5, 0.3333, 0.4526], ["Si", 0.6667, 0.6667, 0.4526], ["Si", 0.8333, 0.0, 0.4526], ["Si", 0.6667, 0.1667, 0.4526], ["Si", 0.8333, 0.5, 0.4526], ["Si", 0.0, 0.8333, 0.4526], ["Si", 0.0, 0.3333, 0.4526], ["C", 1.0, 0.5, 0.4384], ["C", 0.1667, 0.8333, 0.4384], ["C", 0.0, 0.0, 0.4384], ["C", 0.1667, 0.3333, 0.4384], ["C", 0.3333, 0.6667, 0.4384], ["C", 0.3333, 0.1667, 0.4384], ["C", 0.5, 0.5, 0.4384], ["C", 0.6667, 0.8333, 0.4384], ["C", 0.5, 1.0, 0.4384], ["C", 0.6667, 0.3333, 0.4384], ["C", 0.8333, 0.6667, 0.4384], ["C", 0.8333, 0.1667, 0.4384], ["Si", 1.0, 0.5, 0.3952], ["Si", 0.1667, 0.8333, 0.3952], ["Si", 0.0, 0.0, 0.3952], ["Si", 0.1667, 0.3333, 0.3952], ["Si", 0.3333, 0.6667, 0.3952], ["Si", 0.3333, 0.1667, 0.3952], ["Si", 0.5, 0.5, 0.3952], ["Si", 0.6667, 0.8333, 0.3952], ["Si", 0.5, 1.0, 0.3952], ["Si", 0.6667, 0.3333, 0.3952], ["Si", 0.8333, 0.6667, 0.3952], ["Si", 0.8333, 0.1667, 0.3952], ["C", 0.1667, 0.6667, 0.3808], ["C", 0.3333, 0.0, 0.3808], ["C", 0.1667, 0.1667, 0.3808], ["C", 0.3333, 0.5, 0.3808], ["C", 0.5, 0.8333, 0.3808], ["C", 0.5, 0.3333, 0.3808], ["C", 0.6667, 0.6667, 0.3808], ["C", 0.8333, 0.0, 0.3808], ["C", 0.6667, 0.1667, 0.3808], ["C", 0.8333, 0.5, 0.3808], ["C", 0.0, 0.8333, 0.3808], ["C", 0.0, 0.3333, 0.3808], ["H", 0.1667, 0.6667, 0.3564], ["H", 0.3333, 0.0, 0.3564], ["H", 0.1667, 0.1667, 0.3564], ["H", 0.3333, 0.5, 0.3564], ["H", 0.5, 0.8333, 0.3564], ["H", 0.5, 0.3333, 0.3564], ["H", 0.6667, 0.6667, 0.3564], ["H", 0.8333, 0.0, 0.3564], ["H", 0.6667, 0.1667, 0.3564], ["H", 0.8333, 0.5, 0.3564], ["H", 0.0, 0.8333, 0.3564], ["H", 0.0, 0.3333, 0.3564], ["Si", 0.0002, 0.5041, 0.9988], ["Si", 0.1666, 0.8391, 0.0001], ["Si", 0.0026, 0.0058, 0.0012], ["Si", 0.1677, 0.3376, 0.0008], ["Si", 0.3368, 0.675, 0.999], ["Si", 0.3359, 0.1746, 0.0001], ["Si", 0.5025, 0.5087, 0.9997], ["Si", 0.6715, 0.8387, 0.9999], ["Si", 0.4992, 0.0054, 0.9996], ["Si", 0.6693, 0.3389, 0.9999], ["Si", 0.8357, 0.6706, 0.0002], ["Si", 0.8349, 0.173, 0.0001], ["C", 0.1686, 0.6713, 0.0132], ["C", 0.334, 0.006, 0.0142], ["C", 0.169, 0.1714, 0.0147], ["C", 0.3346, 0.5064, 0.0136], ["C", 0.5037, 0.8394, 0.0134], ["C", 0.503, 0.3409, 0.0138], ["C", 0.6687, 0.6713, 0.0143], ["C", 0.835, 0.0056, 0.0141], ["C", 0.667, 0.1703, 0.0139], ["C", 0.8347, 0.5042, 0.0142], ["C", 0.001, 0.8381, 0.0146], ["C", 0.0018, 0.338, 0.0143], ["Si", 0.1669, 0.667, 0.0568], ["Si", 0.3333, 0.0011, 0.0573], ["Si", 0.167, 0.167, 0.0576], ["Si", 0.3333, 0.5013, 0.0571], ["Si", 0.5007, 0.8344, 0.057], ["Si", 0.5008, 0.3349, 0.0571], ["Si", 0.6668, 0.667, 0.0573], ["Si", 0.8332, 0.0008, 0.0574], ["Si", 0.6666, 0.167, 0.0572], ["Si", 0.8334, 0.5005, 0.0572], ["Si", 0.0003, 0.834, 0.0575], ["Si", 0.0002, 0.3342, 0.0573], ["C", 0.1667, 0.5, 0.0716], ["C", 0.3333, 0.8333, 0.0716], ["C", 0.1667, 1.0, 0.0716], ["C", 0.3333, 0.3333, 0.0716], ["C", 0.5, 0.6667, 0.0716], ["C", 0.5, 0.1667, 0.0716], ["C", 0.6667, 0.5, 0.0716], ["C", 0.8333, 0.8333, 0.0716], ["C", 0.6667, 1.0, 0.0716], ["C", 0.8333, 0.3333, 0.0716], ["C", 0.0, 0.6667, 0.0716], ["C", 0.0, 0.1667, 0.0716], ["Si", 0.1667, 0.5, 0.1148], ["Si", 0.3333, 0.8333, 0.1148], ["Si", 0.1667, 1.0, 0.1148], ["Si", 0.3333, 0.3333, 0.1148], ["Si", 0.5, 0.6667, 0.1148], ["Si", 0.5, 0.1667, 0.1148], ["Si", 0.6667, 0.5, 0.1148], ["Si", 0.8333, 0.8333, 0.1148], ["Si", 0.6667, 1.0, 0.1148], ["Si", 0.8333, 0.3333, 0.1148], ["Si", 0.0, 0.6667, 0.1148], ["Si", 0.0, 0.1667, 0.1148], ["C", 0.1667, 0.6667, 0.1292], ["C", 0.3333, 0.0, 0.1292], ["C", 0.1667, 0.1667, 0.1292], ["C", 0.3333, 0.5, 0.1292], ["C", 0.5, 0.8333, 0.1292], ["C", 0.5, 0.3333, 0.1292], ["C", 0.6667, 0.6667, 0.1292], ["C", 0.8333, 0.0, 0.1292], ["C", 0.6667, 0.1667, 0.1292], ["C", 0.8333, 0.5, 0.1292], ["C", 0.0, 0.8333, 0.1292], ["C", 0.0, 0.3333, 0.1292], ["Si", 0.1667, 0.6667, 0.1723], ["Si", 0.3333, 0.0, 0.1723], ["Si", 0.1667, 0.1667, 0.1723], ["Si", 0.3333, 0.5, 0.1723], ["Si", 0.5, 0.8333, 0.1723], ["Si", 0.5, 0.3333, 0.1723], ["Si", 0.6667, 0.6667, 0.1723], ["Si", 0.8333, 0.0, 0.1723], ["Si", 0.6667, 0.1667, 0.1723], ["Si", 0.8333, 0.5, 0.1723], ["Si", 0.0, 0.8333, 0.1723], ["Si", 0.0, 0.3333, 0.1723], ["C", 1.0, 0.5, 0.1865], ["C", 0.1667, 0.8333, 0.1865], ["C", 0.0, 0.0, 0.1865], ["C", 0.1667, 0.3333, 0.1865], ["C", 0.3333, 0.6667, 0.1865], ["C", 0.3333, 0.1667, 0.1865], ["C", 0.5, 0.5, 0.1865], ["C", 0.6667, 0.8333, 0.1865], ["C", 0.5, 1.0, 0.1865], ["C", 0.6667, 0.3333, 0.1865], ["C", 0.8333, 0.6667, 0.1865], ["C", 0.8333, 0.1667, 0.1865], ["Si", 1.0, 0.5, 0.2297], ["Si", 0.1667, 0.8333, 0.2297], ["Si", 0.0, 0.0, 0.2297], ["Si", 0.1667, 0.3333, 0.2297], ["Si", 0.3333, 0.6667, 0.2297], ["Si", 0.3333, 0.1667, 0.2297], ["Si", 0.5, 0.5, 0.2297], ["Si", 0.6667, 0.8333, 0.2297], ["Si", 0.5, 1.0, 0.2297], ["Si", 0.6667, 0.3333, 0.2297], ["Si", 0.8333, 0.6667, 0.2297], ["Si", 0.8333, 0.1667, 0.2297], ["C", 0.1667, 0.6667, 0.244], ["C", 0.3333, 0.0, 0.244], ["C", 0.1667, 0.1667, 0.244], ["C", 0.3333, 0.5, 0.244], ["C", 0.5, 0.8333, 0.244], ["C", 0.5, 0.3333, 0.244], ["C", 0.6667, 0.6667, 0.244], ["C", 0.8333, 0.0, 0.244], ["C", 0.6667, 0.1667, 0.244], ["C", 0.8333, 0.5, 0.244], ["C", 0.0, 0.8333, 0.244], ["C", 0.0, 0.3333, 0.244], ["H", 0.1667, 0.6667, 0.2684], ["H", 0.3333, 0.0, 0.2684], ["H", 0.1667, 0.1667, 0.2684], ["H", 0.3333, 0.5, 0.2684], ["H", 0.5, 0.8333, 0.2684], ["H", 0.5, 0.3333, 0.2684], ["H", 0.6667, 0.6667, 0.2684], ["H", 0.8333, 0.0, 0.2684], ["H", 0.6667, 0.1667, 0.2684], ["H", 0.8333, 0.5, 0.2684], ["H", 0.0, 0.8333, 0.2684], ["H", 0.0, 0.3333, 0.2684], ["N", 0.3577, 0.013, 0.9033], ["Hf", 0.5831, 0.3879, 0.6922], ["N", 0.2037, 0.9983, 0.7842], ["Sc", 0.9997, 0.1831, 0.9354], ["O", 0.5011, 0.4722, 0.6627], ["O", 0.0193, 0.2141, 0.8367], ["O", 0.8652, 0.4184, 0.8309], ["Hf", 0.347, 0.9563, 0.8043], ["N", 0.4919, 0.9841, 0.6654], ["O", 0.6921, 0.7114, 0.9068], ["N", 0.6563, 0.9623, 0.7161], ["O", 0.8293, 0.909, 0.8429], ["O", 0.979, 0.066, 0.724], ["O", 0.4941, 0.5218, 0.9617], ["Hf", 0.4822, 0.8006, 0.6901], ["N", 0.5225, 0.1041, 0.7798], ["O", 0.7916, 0.7689, 0.7258], ["O", 0.843, 0.185, 0.9624], ["Sc", 0.1704, 0.514, 0.8914], ["O", 0.0555, 0.7801, 0.7297], ["O", 0.1715, 0.3288, 0.9632], ["O", 0.1775, 0.5282, 0.8484], ["O", 0.3547, 0.5297, 0.9109], ["Hf", 0.815, 0.7457, 0.8671], ["O", 0.9848, 0.8315, 0.8998], ["O", 0.1654, 0.0456, 0.853], ["Hf", 0.873, 0.8408, 0.9352], ["O", 0.6701, 0.3307, 0.9624], ["O", 0.1741, 0.333, 0.7212], ["Sc", 0.504, 0.1815, 0.9341], ["O", 0.8402, 0.6566, 0.6621], ["O", 0.2323, 0.0794, 0.7211], ["O", 0.4988, 0.4218, 0.7312], ["O", 0.1778, 0.219, 0.9047], ["O", 0.3557, 0.9114, 0.8489], ["O", 0.1778, 0.7027, 0.902], ["Sc", 0.1795, 0.1618, 0.8084], ["Sc", 0.499, 0.4206, 0.814], ["Hf", 0.9906, 0.2356, 0.7498], ["O", 0.372, 0.6215, 0.7205], ["O", 0.6598, 0.188, 0.9062], ["Sc", 0.8394, 0.3432, 0.9353], ["O", 0.3565, 0.6983, 0.9608], ["Hf", 0.31, 0.8439, 0.9342], ["O", 0.5158, 0.2404, 0.8379], ["O", 0.859, 0.2626, 0.7241], ["O", 0.8586, 0.2424, 0.7892], ["Hf", 0.828, 0.0713, 0.8151], ["Sc", 0.0199, 0.9241, 0.7536], ["O", 0.0838, 0.5615, 0.7185], ["Sc", 0.8897, 0.6007, 0.8098], ["Hf", 0.6949, 0.1562, 0.6947], ["O", 0.775, 0.5059, 0.7142], ["Hf", 0.9727, 0.6409, 0.6929], ["O", 0.8859, 0.015, 0.9079], ["O", 0.8516, 0.7393, 0.7822], ["O", 0.3536, 0.804, 0.7807], ["O", 0.0106, 0.5077, 0.6628], ["Sc", 0.184, 0.4939, 0.6911], ["O", 0.9978, 0.0115, 0.9634], ["N", 0.9921, 0.9993, 0.6656], ["Hf", 0.052, 0.4311, 0.8144], ["O", 0.9943, 0.3408, 0.9094], ["Sc", 0.5405, 0.94, 0.7564], ["O", 0.4818, 0.0058, 0.9621], ["Sc", 0.3606, 0.2108, 0.8706], ["O", 0.4993, 0.8507, 0.9067], ["N", 0.6447, 0.8073, 0.6643], ["O", 0.159, 0.8244, 0.665], ["O", 0.6781, 0.3172, 0.6613], ["O", 0.8249, 0.1511, 0.6622], ["Hf", 0.5229, 0.7026, 0.9307], ["O", 0.3474, 0.1969, 0.9626], ["O", 0.3272, 0.329, 0.8404], ["O", 0.1689, 0.8438, 0.9629], ["O", 0.6858, 0.4346, 0.7888], ["O", 0.3491, 0.2994, 0.781], ["Sc", 0.4048, 0.1832, 0.7517], ["O", 0.4746, 0.3245, 0.9078], ["Hf", 0.3392, 0.3534, 0.9336], ["Sc", 0.7045, 0.5819, 0.749], ["O", 0.3204, 0.6525, 0.6611], ["O", 0.0552, 0.5982, 0.7896], ["O", 0.1525, 0.3978, 0.7778], ["O", 0.6771, 0.0931, 0.8403], ["O", 0.1671, 0.3291, 0.6618], ["Sc", 0.6905, 0.7506, 0.8024], ["O", 0.3566, 0.8672, 0.7218], ["O", 0.5356, 0.5881, 0.7805], ["O", 0.9734, 0.7256, 0.8471], ["O", 0.6742, 0.9171, 0.7881], ["N", 0.5206, 0.1839, 0.7117], ["Sc", 0.0272, 0.0997, 0.8727], ["O", 0.6716, 0.6073, 0.8372], ["O", 0.9859, 0.0792, 0.7829], ["O", 0.6817, 0.8334, 0.9619], ["Hf", 0.8081, 0.9102, 0.695], ["Sc", 0.3513, 0.47, 0.7516], ["Hf", 0.535, 0.0177, 0.8791], ["O", 0.9874, 0.4939, 0.9621], ["Hf", 0.3373, 0.9995, 0.6916], ["O", 0.8412, 0.683, 0.9632], ["Sc", 0.1805, 0.7098, 0.7501], ["Hf", 0.146, 0.1625, 0.6901], ["O", 0.3164, 0.1579, 0.6632], ["Sc", 0.162, 0.8489, 0.8733], ["Hf", 0.6757, 0.2581, 0.8104]]}, "definitions": "The barrier for holes is the channel's valence edge less the insulator's, and that for electrons is the insulator's conduction edge less the channel's. By our own rule, the glass's valence edge passes over one filled level for every 20 anions, which in oxides usually puts it 0.2 to 0.7 eV under the highest, and with nitrogen can put it further. Its conduction edge passes over up to as many empty levels that are spread over fewer than ten atoms.", "run_times": ["r²SCAN and HSE06 on the channel's crystal (8 atoms): 8 s on 16 vCPUs (Intel Xeon).", "melt, quench and vibrations of the glass with PET-MAD, 6 runs (101 atoms): 1,598 to 2,360 s each on 4 vCPUs (AMD EPYC).", "r²SCAN relaxation of the glass in the DFT code, 6 runs (101 atoms): 128 to 354 s each on 16 vCPUs (AMD EPYC, Intel Xeon).", "levels of the glass in the DFT code, once with HSE06 and twice with dielectric-dependent PBE0, 6 runs (101 atoms): 364 to 923 s each on 16 vCPUs (AMD EPYC, Intel Xeon).", "melt and quench of the insulator on the channel with PET-MAD, 10 runs (275 atoms): 713 to 1,452 s each on 16 vCPUs (AMD EPYC, Intel Xeon).", "r²SCAN relaxation of the stack in the DFT code, 10 runs (371 atoms): 245 to 715 s each on 16 vCPUs (Intel Xeon)."]}